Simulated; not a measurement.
{"formula": "NdIrSi3", "space_group": "I4mm", "property": "Seebeck coefficient against doping and temperature", "of": {"carriers": "electrons"}, "method": {"name": "Boltzmann equation at a constant relaxation time, on HSE06's bands without spin–orbit coupling, as our own script fitted them to its levels and r²SCAN's", "program": "Our DFT code and BoltzTraP2 26.3.1", "known_error": "In our tests on five undoped semimetals at 300 K, it had the wrong sign in two, and missed the measured coefficients by 8 to 79 μV/K, while it gave another, Fe₂VAl, a false gap of about 1 eV. In later tests with our DFT code on ScAs and WSi₂, whose bands overlap by over 1 eV, it had the right signs, and missed their small coefficients by up to 7 μV/K. Our only test on a doped crystal whose bands overlap by over 0.1 eV in r²SCAN was Cu₃SbSe₄, which is really a semiconductor, and there it missed measured coefficients by up to 370 μV/K. Those tests were with spin–orbit coupling."}, "notes": ["Each mass is that of one parabolic band with as many electrons and the same conductivity or Seebeck coefficient. Those are of the electrons alone, and count the undoped crystal's own among them.", "The values without an axis are for grains of all orientations side by side.", "While one sign of carrier conducts, the coefficient depends on how the relaxation time changes with energy, and not on its length. The second set of values has scattering in proportion to the density of states, which in doped crystals missed measurements by more, nearly always falling short, and sometimes had the wrong sign. Among undoped semimetals it had the measured sign in CoSi, NbP, NbAs, TaAs and ScAs, but on r²SCAN's bands not in Fe₂VAl.", "Doping only moves the Fermi level in the static crystal's bands, which is crude at 10²¹ per cm³. Phonon drag and polarons are left out, and whether the crystal can be so doped or so heated isn't calculated.", "The remaining notes are on the crystal's structure and ground state.", "Nd is calculated as trivalent, with its 4f electrons held in the core, so their moment and levels are left out. Its PAW file is pslibrary's, regenerated with an added f projector that was set by agreement with VASP.", "The ground state's values with spin–orbit coupling are our DFT code's without it, plus the changes that VASP finds in r²SCAN, since our DFT code can't add it with our PAW files that hold 4f electrons in the core."], "caution": "Some of these results are doubtful; see the notes after them.", "structure": {"cell": {"a": 4.246, "c": 9.818}, "sites": [["Nd", "2a", 0, 0, 0], ["Ir", "2a", 0, 0, 0.3445], ["Si", "2a", 0, 0, 0.5848], ["Si", "4b", 0, 0.5, 0.2357]], "relaxed_in": "r²SCAN", "starting_structure": "a calculated one from the Materials Project"}, "values": {"net_doping_per_cm3": [1e+18, 1e+19, 1e+20, 1e+21], "seebeck_coefficient_microvolt_per_K": {"300 K": [4, 4, 4, 4], "600 K": [7, 7, 7, 6], "900 K": [8, 8, 8, 7]}, "seebeck_coefficient_with_scattering_by_density_of_states_microvolt_per_K": {"300 K": [10, 10, 10, 10], "600 K": [15, 16, 16, 17], "900 K": [18, 18, 19, 20]}, "seebeck_coefficient_by_axis_microvolt_per_K": {"a": {"300 K": [4, 4, 4, 4], "600 K": [6, 6, 6, 4], "900 K": [6, 6, 6, 4]}, "c": {"300 K": [5, 5, 5, 5], "600 K": [9, 9, 9, 10], "900 K": [13, 13, 13, 14]}}, "conductivity_over_relaxation_time_1e18_per_ohm_m_s": {"300 K": [390, 390, 390, 370], "600 K": [390, 390, 390, 370], "900 K": [390, 390, 390, 380]}, "conductivity_over_relaxation_time_by_axis_1e18_per_ohm_m_s": {"a": {"300 K": [400, 400, 400, 380], "600 K": [400, 400, 400, 390], "900 K": [400, 400, 400, 390]}, "c": {"300 K": [360, 360, 360, 340], "600 K": [360, 360, 360, 340], "900 K": [360, 360, 360, 340]}}, "undoped_seebeck_coefficient_microvolt_per_K": {"300 K": 4, "600 K": 7, "900 K": 8}, "undoped_seebeck_coefficient_with_scattering_by_density_of_states_microvolt_per_K": {"300 K": 10, "600 K": 15, "900 K": 18}, "undoped_seebeck_coefficient_by_axis_microvolt_per_K": {"a": {"300 K": 4, "600 K": 6, "900 K": 6}, "c": {"300 K": 5, "600 K": 9, "900 K": 13}}, "undoped_conductivity_over_relaxation_time_1e18_per_ohm_m_s": {"300 K": 390, "600 K": 390, "900 K": 390}, "undoped_conductivity_over_relaxation_time_by_axis_1e18_per_ohm_m_s": {"a": {"300 K": 400, "600 K": 400, "900 K": 400}, "c": {"300 K": 360, "600 K": 360, "900 K": 360}}, "undoped_carriers_of_each_sign_per_cm3": {"300 K": 3.4e+21, "600 K": 3.4e+21, "900 K": 3.4e+21}, "fermi_level_above_the_conduction_band_bottom_eV": {"300 K": [1.41, 1.41, 1.42, 1.49], "600 K": [1.41, 1.41, 1.42, 1.48], "900 K": [1.41, 1.41, 1.42, 1.48]}, "conductivity_mass_in_electron_masses": {"300 K": [0.47, 0.47, 0.47, 0.51], "600 K": [0.47, 0.47, 0.47, 0.51], "900 K": [0.47, 0.47, 0.48, 0.51]}, "seebeck_mass_in_electron_masses": {"300 K": [0.51, 0.51, 0.52, 0.58], "600 K": [0.54, 0.54, 0.54, 0.59], "900 K": [0.56, 0.56, 0.57, 0.61]}, "overlap_of_these_bands_eV": 2.27}, "ground_state": {"method": "r²SCAN", "program": "our DFT code", "energy_above_hull_meV_per_atom": 0, "magnetic_order_without_4f_moments": "none"}, "notes_on_the_results": {"notes": ["The bands are r²SCAN's, corrected by a fit to HSE06's own levels at 80 k-points. Near the edges the fit misses a point that is left out of it by about 10 meV, on average.", "The bands have an overlap of 2.27 eV, against an overlap of 2.02 eV in r²SCAN. A narrow gap or an overlap can change much with the method, and these results with it. The 4f electrons of Nd are held in the core. That leaves out their moments, which would scatter the carriers, and their levels, which may lie in the gap and trap them.", "Within 0.3 eV of their bottom, the conduction bands have minima at a point near k = (0.26, 0, 0.01) (4 valleys). Here k is in the reciprocal axes of the conventional cell. Valleys with a barrier of under 15 meV between them count as one.", "These bands leave out spin–orbit coupling, which our DFT code can't give with the PAW files that we made to hold 4f in the core. It would change the coefficient wherever it splits or moves a band's edge. In VASP's r²SCAN, the bands have an overlap of 1.93 eV with it, and an overlap of 1.83 eV without.", "BoltzTraP2 interpolated the bands from 780 k-points that symmetry leaves distinct, and misses further points in and around the overlap by about 7 meV.", "If the real crystal has a gap, even HSE06 may leave it too narrow or closed, since the structure was relaxed without one, which can move the bonds that set it.", "The undoped crystal's own electrons and holes change the coefficient by 10 μV/K or more up to 10²¹ per cm³ at 300 K, up to 10²¹ at 600 K and up to 10²¹ at 900 K, and the second set's often at heavier doping and lower temperature too. Those values, of which some even have their sign reversed, hang on the overlap, and on giving electrons and holes the same relaxation time.", "The undoped values hang on the overlap, and the coefficient above all on the assumption that electrons and holes have the same relaxation time.", "No doping that was calculated gives the coefficient the carriers' own sign, so they have no power factor."]}, "run_times": {"this_property": ["Our DFT code, r²SCAN single point with band energies, 7 runs (5 atoms, 600 k-points): from 8 s (bands at 23 k-points) to 21 s (bands at 233 k-points) on 4 vCPUs (AMD EPYC), summing to 97 s.", "Gaussian-process model of a hybrid's correction to the bands, 4 runs: 2 s each on 4 vCPUs (AMD EPYC), summing to 8 s.", "Our DFT code, HSE06 single point with band energies, 3 runs (5 atoms, 75 k-points, light settings): from 79 s (bands at 20 k-points) to 2.2 min (bands at 28 k-points) on 16 vCPUs (AMD EPYC), summing to 4.8 min.", "BoltzTraP2, band interpolation and Boltzmann transport (5 atoms, 8 bands, 780 irreducible k-points): 34 s on 4 vCPUs (AMD EPYC).", "BoltzTraP2, band interpolation and search for valleys (5 atoms, 8 bands, 780 irreducible k-points): 28 s on 4 vCPUs (AMD EPYC).", "Together these used 88 vCPU-minutes."]}}